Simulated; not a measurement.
{"material": "amorphous Al₀.₆Zr₀.₄O₁.₇ on Ge", "family": "amorphous insulators on silicon, germanium and other cubic channels", "design": {"channel": "Ge", "host": "Al", "guest": "Zr", "share": 0.4, "nitrogen": 0}, "what": "one cell of amorphous Al₀.₆Zr₀.₄O₁.₇", "formula": "Al24Zr16O68", "method": "Quenched from the melt with the learned potential PET-MAD, which also gave the vibrations, and relaxed with its cell in r²SCAN (our DFT code). The gap with vibrations is from one snapshot, so its difference from the gap at rest is noisy. A gap is at Γ. It passes over one filled level for every 20 anions, and up to as many empty ones that are spread over fewer than ten atoms. The optical permittivity is from r²SCAN in VASP.", "check_against_measurements": {"summary": "This method failed its check, against internal photoemission from one group on 12 channels and photoemission from seven groups on silicon. Between channels, a change in the insulator's conduction edge over the channel's valence edge was 0.68 eV off (root mean square), where 0.5 was allowed and predicting no change gives 0.70. A change of insulator was 0.69 eV off for electrons, against 0.64, and 0.87 for holes, against 0.92. Without silica, both were about twice as far off as predicting no change. Against internal photoemission, the conduction edges of insulators other than silica lay 0.5 eV too low on silicon, on average, and 0.5 eV too high on germanium. Barriers for holes were 0.7 eV too high on average, and Al₂O₃'s and HfO₂'s on silicon 0.9 to 2.3 eV too high. Nine of the alloy channels weren't compared, SiGe among them. The channel's gap, which the barrier for electrons subtracts, is unchecked, as are the density, the permittivity and the bonds.", "properties": {}}, "caveats": ["By our own rule, a cell is partly crystallised if its cations' strongest Bragg peak is over half a perfect crystal's. Glassy ones have 0.15 to 0.4 of it, and some lie between.", "The hybrid's gaps of these glasses can miss those of real films by about 2 eV either way. Silica's is 9.9 eV against a measured 8.9 (Afanas'ev and Stesmans, 2000)."], "quench_ps": 14.4, "partly_crystallised": false, "density_g_cm3": 4.136, "optical_permittivity_zz": 3.625, "gap_ev": {"r2scan": 4.171, "hse06": 5.303, "dielectric_dependent_pbe0": 6.333, "dielectric_dependent_pbe0_with_vibrations": 6.315}, "cations": {"Al": {"anions_around": 4.625, "median_bond_angstrom": 1.819}, "Zr": {"anions_around": 6.5, "median_bond_angstrom": 2.12}}, "largest_force_left_ev_angstrom": 0.033, "structure_from_learned_potential": {"lattice_angstrom": [[10.885, 0.0, 0.0], [0.0, 10.885, 0.0], [0.0, 0.0, 10.885]], "sites_fractional": [["Al", 0.0654, 0.9422, 0.1201], ["O", 0.7811, 0.8326, 0.4571], ["O", 0.2569, 0.261, 0.2695], ["Al", 0.2787, 0.0156, 0.6603], ["Zr", 0.857, 0.1004, 0.1154], ["O", 0.4137, 0.884, 0.1452], ["O", 0.3382, 0.1441, 0.5867], ["Zr", 0.2922, 0.5664, 0.4473], ["O", 0.3097, 0.4361, 0.5781], ["O", 0.8805, 0.4085, 0.9152], ["O", 0.0454, 0.7467, 0.4112], ["O", 0.9155, 0.0815, 0.5942], ["O", 0.8082, 0.2869, 0.1422], ["O", 0.3378, 0.7292, 0.9354], ["Zr", 0.3127, 0.7267, 0.7408], ["Al", 0.3049, 0.1773, 0.4172], ["Zr", 0.8103, 0.4024, 0.3158], ["O", 0.1591, 0.9524, 0.5645], ["Al", 0.1452, 0.1982, 0.9966], ["Al", 0.7971, 0.1953, 0.5907], ["O", 0.9233, 0.4872, 0.1575], ["Al", 0.6281, 0.3143, 0.133], ["Al", 0.9401, 0.3476, 0.0573], ["Zr", 0.5017, 0.7546, 0.0212], ["O", 0.615, 0.6022, 0.9597], ["O", 0.5781, 0.1481, 0.1346], ["O", 0.0927, 0.3186, 0.1113], ["Zr", 0.6487, 0.6584, 0.7781], ["O", 0.8097, 0.7076, 0.8799], ["O", 0.2154, 0.5407, 0.8313], ["O", 0.8674, 0.7027, 0.2162], ["O", 0.0235, 0.0945, 0.2164], ["Al", 0.033, 0.9955, 0.6746], ["Al", 0.7049, 0.4577, 0.5763], ["O", 0.7042, 0.4652, 0.7466], ["Zr", 0.7826, 0.6241, 0.0571], ["O", 0.8118, 0.3412, 0.529], ["O", 0.9524, 0.9768, 0.826], ["O", 0.1637, 0.2442, 0.4847], ["Zr", 0.7627, 0.8559, 0.253], ["Al", 0.5914, 0.1312, 0.9688], ["O", 0.1634, 0.8834, 0.2346], ["Al", 0.0557, 0.3698, 0.4753], ["Al", 0.7423, 0.3443, 0.8468], ["Zr", 0.9865, 0.7875, 0.8531], ["Zr", 0.6005, 0.0993, 0.3355], ["O", 0.6357, 0.2955, 0.9602], ["Al", 0.3335, 0.3454, 0.1449], ["O", 0.0847, 0.8175, 0.0104], ["O", 0.3706, 0.3403, 0.7814], ["Zr", 0.0194, 0.6056, 0.2747], ["Al", 0.093, 0.2362, 0.2529], ["Al", 0.553, 0.9316, 0.7477], ["O", 0.0569, 0.3843, 0.6385], ["Al", 0.5532, 0.5454, 0.2623], ["O", 0.9798, 0.6241, 0.704], ["O", 0.1496, 0.8015, 0.7729], ["O", 0.9781, 0.3096, 0.3452], ["O", 0.3518, 0.7544, 0.3771], ["O", 0.9006, 0.9182, 0.1239], ["O", 0.6608, 0.2838, 0.3142], ["O", 0.5763, 0.9178, 0.3166], ["O", 0.5982, 0.6954, 0.3519], ["O", 0.4677, 0.591, 0.7229], ["O", 0.304, 0.0261, 0.3445], ["O", 0.4624, 0.2167, 0.3983], ["O", 0.9323, 0.8568, 0.6324], ["O", 0.383, 0.9036, 0.7063], ["O", 0.4875, 0.3874, 0.1751], ["O", 0.5852, 0.8014, 0.628], ["Zr", 0.0355, 0.4795, 0.8062], ["O", 0.6898, 0.4956, 0.1748], ["O", 0.1919, 0.0471, 0.0648], ["Zr", 0.1938, 0.6436, 0.0173], ["Zr", 0.2021, 0.8547, 0.4138], ["O", 0.7432, 0.0633, 0.9666], ["O", 0.5576, 0.3769, 0.5814], ["O", 0.2461, 0.6966, 0.5701], ["O", 0.5632, 0.8078, 0.8549], ["O", 0.7364, 0.6267, 0.5874], ["O", 0.9076, 0.5411, 0.4211], ["O", 0.7708, 0.0429, 0.2742], ["O", 0.4681, 0.655, 0.1746], ["O", 0.0196, 0.6053, 0.9519], ["O", 0.5221, 0.0568, 0.849], ["O", 0.7826, 0.2117, 0.7562], ["Al", 0.539, 0.3594, 0.417], ["Al", 0.2853, 0.3909, 0.9102], ["O", 0.4406, 0.488, 0.3735], ["O", 0.1346, 0.4925, 0.3974], ["O", 0.2889, 0.4782, 0.0491], ["O", 0.6772, 0.7819, 0.1067], ["Al", 0.6488, 0.7379, 0.4979], ["O", 0.6635, 0.4805, 0.4103], ["Al", 0.8098, 0.0578, 0.8211], ["Al", 0.4411, 0.438, 0.6753], ["Zr", 0.2174, 0.2716, 0.6721], ["Al", 0.4749, 0.7904, 0.2784], ["O", 0.1578, 0.0973, 0.7381], ["O", 0.1408, 0.3165, 0.86], ["O", 0.9724, 0.182, 0.9875], ["O", 0.1776, 0.6351, 0.1984], ["Al", 0.7981, 0.9577, 0.5723], ["O", 0.7187, 0.9696, 0.7175], ["O", 0.3065, 0.2546, 0.0106], ["Zr", 0.923, 0.6917, 0.5453], ["Al", 0.2894, 0.9815, 0.1833], ["O", 0.6999, 0.0893, 0.5066]]}, "structure_after_r2scan": {"lattice_angstrom": [[10.966, 0.057, -0.121], [0.057, 10.904, 0.025], [-0.121, 0.025, 10.729]], "sites_fractional": [["Al", 0.0673, 0.9399, 0.1174], ["O", 0.7824, 0.834, 0.4574], ["O", 0.2593, 0.2601, 0.2713], ["Al", 0.279, 0.0152, 0.6649], ["Zr", 0.8621, 0.1018, 0.1192], ["O", 0.4124, 0.8849, 0.144], ["O", 0.338, 0.1429, 0.5903], ["Zr", 0.288, 0.5671, 0.4348], ["O", 0.3066, 0.4367, 0.5718], ["O", 0.8795, 0.4113, 0.9145], ["O", 0.043, 0.7479, 0.4101], ["O", 0.9166, 0.0823, 0.5978], ["O", 0.8081, 0.2872, 0.1432], ["O", 0.3374, 0.7264, 0.9341], ["Zr", 0.309, 0.7251, 0.738], ["Al", 0.3079, 0.1748, 0.4192], ["Zr", 0.8089, 0.4017, 0.3164], ["O", 0.1582, 0.9533, 0.567], ["Al", 0.1437, 0.199, 0.9969], ["Al", 0.7988, 0.1967, 0.5906], ["O", 0.9203, 0.4874, 0.1563], ["Al", 0.6277, 0.3127, 0.1322], ["Al", 0.9383, 0.3471, 0.0583], ["Zr", 0.501, 0.7575, 0.0191], ["O", 0.6133, 0.6036, 0.9569], ["O", 0.5748, 0.1483, 0.1319], ["O", 0.0904, 0.3176, 0.1139], ["Zr", 0.6468, 0.6603, 0.775], ["O", 0.8107, 0.7038, 0.8792], ["O", 0.2153, 0.5394, 0.8324], ["O", 0.867, 0.704, 0.2127], ["O", 0.0264, 0.0951, 0.2215], ["Al", 0.0356, 0.9954, 0.6792], ["Al", 0.7003, 0.4596, 0.5748], ["O", 0.7016, 0.4673, 0.7458], ["Zr", 0.7801, 0.6219, 0.0561], ["O", 0.8087, 0.3437, 0.5295], ["O", 0.9557, 0.9766, 0.8311], ["O", 0.1646, 0.2421, 0.4817], ["Zr", 0.764, 0.8567, 0.2495], ["Al", 0.5922, 0.1319, 0.9655], ["O", 0.166, 0.8817, 0.2347], ["Al", 0.0575, 0.3679, 0.476], ["Al", 0.7421, 0.3455, 0.846], ["Zr", 0.9856, 0.785, 0.8518], ["Zr", 0.6007, 0.0985, 0.3337], ["O", 0.6361, 0.2961, 0.958], ["Al", 0.3366, 0.342, 0.1483], ["O", 0.0878, 0.8137, 0.0118], ["O", 0.3699, 0.3442, 0.7817], ["Zr", 0.0178, 0.6048, 0.2736], ["Al", 0.0955, 0.2365, 0.2586], ["Al", 0.5556, 0.9334, 0.7457], ["O", 0.0584, 0.3815, 0.6392], ["Al", 0.5546, 0.5466, 0.2636], ["O", 0.9783, 0.6232, 0.7037], ["O", 0.1469, 0.7989, 0.7721], ["O", 0.9759, 0.3085, 0.3468], ["O", 0.3545, 0.7561, 0.3779], ["O", 0.9043, 0.9194, 0.1226], ["O", 0.6623, 0.2806, 0.3141], ["O", 0.5781, 0.9169, 0.3175], ["O", 0.5996, 0.6953, 0.3504], ["O", 0.4651, 0.5936, 0.7185], ["O", 0.3054, 0.0241, 0.3478], ["O", 0.4639, 0.2143, 0.3999], ["O", 0.9333, 0.8562, 0.6365], ["O", 0.3821, 0.8989, 0.7047], ["O", 0.4894, 0.384, 0.179], ["O", 0.588, 0.8068, 0.6262], ["Zr", 0.0357, 0.4794, 0.808], ["O", 0.6879, 0.495, 0.1726], ["O", 0.1896, 0.0467, 0.0641], ["Zr", 0.1983, 0.6427, 0.0229], ["Zr", 0.2028, 0.8525, 0.4177], ["O", 0.7438, 0.0649, 0.969], ["O", 0.5544, 0.3799, 0.5795], ["O", 0.242, 0.6953, 0.5631], ["O", 0.5663, 0.8109, 0.8549], ["O", 0.7344, 0.6278, 0.5851], ["O", 0.9034, 0.5448, 0.4176], ["O", 0.7696, 0.042, 0.2717], ["O", 0.4678, 0.6557, 0.1723], ["O", 0.0259, 0.6027, 0.9553], ["O", 0.521, 0.0597, 0.8433], ["O", 0.7841, 0.213, 0.7574], ["Al", 0.5369, 0.358, 0.4121], ["Al", 0.285, 0.3915, 0.9121], ["O", 0.4377, 0.4895, 0.3708], ["O", 0.1281, 0.4902, 0.3974], ["O", 0.2896, 0.476, 0.0546], ["O", 0.6753, 0.784, 0.1047], ["Al", 0.6496, 0.7434, 0.4958], ["O", 0.659, 0.4795, 0.4058], ["Al", 0.814, 0.0595, 0.825], ["Al", 0.4377, 0.4405, 0.6718], ["Zr", 0.2197, 0.2711, 0.6733], ["Al", 0.4753, 0.7911, 0.2788], ["O", 0.1608, 0.0969, 0.7437], ["O", 0.1414, 0.3167, 0.8607], ["O", 0.9702, 0.1839, 0.9857], ["O", 0.1826, 0.6306, 0.21], ["Al", 0.8001, 0.9588, 0.5753], ["O", 0.7221, 0.9707, 0.7209], ["O", 0.3052, 0.2534, 0.0126], ["Zr", 0.921, 0.693, 0.5424], ["Al", 0.2886, 0.9808, 0.1848], ["O", 0.703, 0.0898, 0.506]]}, "run_times": ["r²SCAN and HSE06 on the channel's crystal in our DFT code (8 atoms): 44 s on 16 vCPUs (Intel Xeon).", "melt, quench and vibrations of the glass with PET-MAD, 6 runs (108 atoms): 985 to 3,198 s each on 4 vCPUs (AMD EPYC, Intel Xeon).", "r²SCAN relaxation of the glass in our DFT code, 6 runs (108 atoms): 69 to 282 s each on 16 vCPUs (AMD EPYC, Intel Xeon).", "levels of the glass in our DFT code, once with HSE06 and twice with dielectric-dependent PBE0, 6 runs (108 atoms): 236 to 320 s each on 16 vCPUs (AMD EPYC).", "melt and quench of the insulator on the channel with PET-MAD, 10 runs (239 atoms): 678 to 1,174 s each on 16 vCPUs (AMD EPYC, Intel Xeon).", "r²SCAN relaxation of the stack in our DFT code, 10 runs (239 atoms): 164 to 613 s each on 16 vCPUs (AMD EPYC, Intel Xeon)."]}